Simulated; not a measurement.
{"formula": "BiOF", "space_group": "P2_1/c", "property": "electric field gradients and quadrupole couplings", "method": {"name": "r²SCAN", "program": "dft", "known_error": "In our tests on 74 crystals, 83 quadrupole couplings of various elements lay typically 10% from the measured ones, and within 25% four times in five, though small ones can be far off."}, "notes": ["The gradients are for atoms at rest. Vzz is the tensor's principal value of largest size. A coupling is the size of eQVzz/h, for the isotope's tabulated quadrupole moment Q (Stone, IAEA, INDC(NDS)-0833, 2021, and for Bi arXiv:2503.19488). The gradients are calculated with harder PAW data than usual, which can change the gradients at elements other than Bi by about a tenth.", "Spin–orbit coupling is left out, which can move the gradients at and beside Bi. In our tests it moved some heavy elements' by next to nothing, and Bi's in Bi₂Se₃ by over half.", "The remaining notes are on the crystal's structure and ground state.", "With spin–orbit coupling a gap in r²SCAN is usually too narrow, so it needn't be nearer the real one than the gap without."], "caution": "Some of these results are doubtful; see the notes after them.", "structure": {"cell": {"a": 5.757, "b": 5.926, "c": 5.933, "beta": 95.8}, "sites": [["Bi", "4e", 0.2403, 0.0436, 0.1965], ["O", "4e", 0.0744, 0.1712, 0.8751], ["F", "4e", 0.4415, 0.7332, 0.4759]], "relaxed_in": "r²SCAN", "starting_structure": "a calculated one from the Alexandria database"}, "values": {"sites": {"Bi": {"Vzz_1e21_V_per_m2": -41.7, "asymmetry": 0.27, "Vzz_axis": "at 26° to its shortest bond (to O)", "isotope": "209Bi", "quadrupole_coupling_size_MHz": 426, "highest_NQR_line_MHz": 70.5}, "O": {"Vzz_1e21_V_per_m2": -6.35, "asymmetry": 0.11, "isotope": "17O", "quadrupole_coupling_size_MHz": 3.93, "highest_NQR_line_MHz": 1.18}, "F": {"Vzz_1e21_V_per_m2": -2.94, "asymmetry": 0.86}}}, "ground_state": {"method": "r²SCAN", "program": "dft", "energy_above_hull_meV_per_atom": 30, "magnetic_order": "none"}, "notes_on_the_results": {"notes": ["By Löwdin's projections, Bi's p orbital along the axis of Vzz holds 0.57 electrons, and the two across it 0.48 each on average. These counts move charge from anions to cations, so they compare only between sites with like neighbours, and to about 0.03 electron. In our tests an imbalance of under 0.2 electron followed the gradient poorly.", "Where the asymmetry is near 1, Vzz's sign and axis say little.", "The remaining notes are on the crystal's structure and ground state.", "The crystal lies 30 meV per atom above another structure of this formula, one built by analogy with a form of ScOF, in space group Pbcm.", "Another structure of this formula, a measured one (COD 1008842) in space group P4/nmm, lies 28 meV per atom below the crystal.", "Without spin–orbit coupling, a wide gap in r²SCAN of an oxide of Bi is typically within about 10% of the measured edge of absorption."]}, "run_times": {"this_property": ["r²SCAN single point with electric field gradients (12 atoms, 200 k-points, 800 eV cutoff): 64 s on 4 vCPUs (Intel Xeon).", "r²SCAN single point (12 atoms, 200 k-points): 32 s on 4 vCPUs (Intel Xeon).", "Together these used 6.4 vCPU-minutes."]}}